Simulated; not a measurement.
{"formula": "PdSc3O6", "space_group": "R-3", "property": "effective masses", "method": {"name": "r²SCAN without spin–orbit coupling or phonons, as the bare bands' conductivity masses, averaged over each edge's carriers at 300 K", "program": "The DFT code and BoltzTraP2 26.3.1"}, "notes": ["A carrier's mass is the harmonic mean over directions.", "The distance to the next band is the least at one k-point, among the states within 0.1 eV of the edge.", "The moments are held in their order, which a real crystal may have lost at 300 K. Another order, even of nearly the same energy, can halve or double a heavy mass.", "The remaining notes are on the crystal's structure and ground state.", "r²SCAN can choose the wrong magnetic order, or give one to a crystal that really has none."], "caution": "Some of these results are doubtful; see the notes after them.", "values": {"electron_mass_mₑ": 12, "electron_masses_by_direction_mₑ": {"in the ab plane": 11, "along c": 15}, "electron_density_of_states_mass_mₑ": 18, "effective_density_of_conduction_states_at_300_K_per_cm3": 1.9e+21, "distance_to_the_next_conduction_band_of_its_spin_eV": 0.0, "hole_mass_mₑ": 22, "hole_masses_by_direction_mₑ": {"in the ab plane": 18, "along c": 46}, "hole_density_of_states_mass_mₑ": 17, "effective_density_of_valence_states_at_300_K_per_cm3": 1.7e+21, "distance_to_the_next_valence_band_of_its_spin_eV": 0.0}, "structure": {"cell": {"a": 8.926, "c": 10.375}, "sites": [["Pd", "3a", 0, 0, 0], ["Pd", "3b", 0, 0, 0.5], ["Sc", "18f", 0.0453, 0.2681, 0.2072], ["O", "18f", 0.0229, 0.2323, 0.4012], ["O", "18f", 0.0301, 0.1833, 0.8747]], "relaxed_in": "r²SCAN", "starting_structure": "a calculated one from the Alexandria database"}, "ground_state": {"method": "r²SCAN", "program": "dft", "energy_above_hull_meV_per_atom": 71, "magnetic_order": "antiferromagnetic"}, "notes_on_the_results": {"notes": ["Two bands of one spin meet at the conduction bottom, to within 5 meV.", "The gap of these bands, 1.27 eV, is well under HSE06's, 2.49, so their edges may be other states than the real ones, or have other shapes.", "The magnetic cell is twice as large as the crystal's primitive cell. That folds the bands, so the next band can be the same one, brought from another wavevector.", "The remaining notes are on the crystal's structure and ground state.", "Without a U, the gap in r²SCAN of a compound with moments on an open d shell can be several times too narrow."], "on_the_method": {"known_error": "We have no test on magnets or on bands as narrow as its electrons' and holes', whose masses depend strongly on the functional, and whose real carriers often hop as small polarons."}}, "run_times": {"this_property": ["r²SCAN single point with band energies, 5 runs (40 atoms, 98 k-points, spin-polarised): from 32 s (bands at 23 k-points) to 4.2 min (bands at 320 k-points) on 16 vCPUs (AMD EPYC), summing to 12 min.", "BoltzTraP2, band interpolation and Boltzmann transport (40 atoms, 12 bands, 327 irreducible k-points): 4 s on 4 vCPUs (Intel Xeon).", "Together these used 3.1 vCPU-hours."]}}